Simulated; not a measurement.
{"formula": "Ca3Se2S", "space_group": "P-3m1", "property": "infrared spectrum", "method": {"name": "r²SCAN+rVV10, from the harmonic vibrations at Γ and the Born charges, with the response to a field in r²SCAN", "program": "dft", "known_error": "In our tests of r²SCAN on 200 measured infrared and Raman lines of 41 crystals, half of the frequencies were within 1.6% and nine in ten within 7%, soft ones worst, but no intensity was compared with a measurement."}, "notes": ["By symmetry, the optical modes are 2A1g + 2Eg, seen in Raman spectra alone; and 3A2u + 3Eu, seen in infrared spectra alone.", "Only a few kinds of bond are examined in naming a mode's motion, so it may also stretch others.", "The lines are at their harmonic, transverse frequencies. Stability away from Γ wasn't calculated. Intensities are areas, averaged over directions and for a mole of the formula as it's written. A relative one has the largest as 100, and is null where symmetry forbids the line. Brackets give the direction of the field that is absorbed. Only the main shares of the kinetic energy are given.", "The remaining notes are on the crystal's structure and ground state.", "The gap in r²SCAN+rVV10 is typically 20 to 30% too narrow, by our tests."], "structure": {"cell": {"a": 4.122, "c": 10.1}, "sites": [["Ca", "1a", 0, 0, 0], ["Ca", "2d", "1/3", "2/3", 0.341], ["Se", "2d", "1/3", "2/3", 0.8296], ["S", "1b", 0, 0, 0.5]], "relaxed_in": "r²SCAN+rVV10", "starting_structure": "a calculated one from the Open Quantum Materials Database"}, "values": {"infrared_active_lines": 6, "strongest_line_cm-1": 215, "its_intensity_km_per_mol": 994, "total_intensity_km_per_mol": 2108, "highest_polar_longitudinal_frequency_cm-1": 318, "lines": [{"frequency_cm-1": 101, "symmetry": "Eg", "relative_intensity": null, "raman_active": true, "kinetic_energy": "Se 75%, Ca 25%"}, {"frequency_cm-1": 122, "symmetry": "Eu (⊥ c)", "relative_intensity": 1, "raman_active": false, "kinetic_energy": "Ca 55%, S 27%, Se 18%"}, {"frequency_cm-1": 142, "symmetry": "A1g", "relative_intensity": null, "raman_active": true, "kinetic_energy": "Se 86%"}, {"frequency_cm-1": 171, "symmetry": "A2u (∥ c)", "relative_intensity": 12, "raman_active": false, "kinetic_energy": "Ca 44%, Se 38%, S 18%"}, {"frequency_cm-1": 174, "symmetry": "Eg", "relative_intensity": null, "raman_active": true, "kinetic_energy": "Ca 75%, Se 25%", "motion": "stretches Ca–Se"}, {"frequency_cm-1": 183, "symmetry": "Eu (⊥ c)", "relative_intensity": 40, "raman_active": false, "kinetic_energy": "Ca 66%, Se 30%", "motion": "stretches Ca–Se"}, {"frequency_cm-1": 209, "symmetry": "A2u (∥ c)", "relative_intensity": 53, "raman_active": false, "kinetic_energy": "Ca 58%, S 35%", "motion": "stretches Ca–Se"}, {"frequency_cm-1": 215, "symmetry": "Eu (⊥ c)", "relative_intensity": 100, "raman_active": false, "kinetic_energy": "S 59%, Ca 39%", "motion": "stretches Ca–S"}, {"frequency_cm-1": 272, "symmetry": "A1g", "relative_intensity": null, "raman_active": true, "kinetic_energy": "Ca 86%", "motion": "stretches Ca–Se"}, {"frequency_cm-1": 293, "symmetry": "A2u (∥ c)", "relative_intensity": 6, "raman_active": false, "kinetic_energy": "Ca 59%, S 36%", "motion": "stretches Ca–S and Ca–Se"}]}, "ground_state": {"method": "r²SCAN+rVV10", "program": "dft", "energy_above_hull_meV_per_atom": 6, "magnetic_order": "none"}, "notes_on_the_results": {"notes": ["The Born charges, as means over directions and each element's atoms, are 2.33 for Ca, −2.28 for Se and −2.42 for S."]}, "run_times": {"this_property": ["r²SCAN+rVV10 finite-difference Γ-point phonons with their ground state (6 atoms, 72 k-points): 20 s on 16 vCPUs (Intel Xeon).", "r²SCAN DFPT permittivity and Born charges with their ground state (6 atoms, 72 k-points, further k-points of its own for the field's response): 20 s on 4 vCPUs (AMD EPYC).", "Together these used 6.7 vCPU-minutes."]}}